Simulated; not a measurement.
{"formula": "YSF", "space_group": "P4/nmm", "property": "point defect", "of": {"defect": "N on S's site"}, "method": {"name": "r²SCAN supercell at one k-point, searched from several starting structures in PBEsol, relaxed in VASP, given its energies by single points in our DFT code, corrected for its size, and set against HSE06's band edges", "program": "VASP 6.6.1 for the supercells' structures, with our DFT code for their energies, our DFT code for the band edges and the permittivity, and pydefect 0.10.1 for the correction", "known_error": "Twenty-four acceptors' levels were 0.26 eV from measured ones on average, and mostly too deep; formation energies were 0.5 eV off for Schottky and Frenkel pairs, nearly all in halides, and a like calculation of neutral oxygen vacancies was 0.8 eV off. All those tests but the oxygen vacancies' had VASP's energies for the supercells, and not our DFT code's. The cells weren't relaxed again in our DFT code, which would usually change the energies only slightly."}, "notes": ["Charges from +3 to −1 were calculated, in a supercell of 48 atoms whose images lie 10.2 Å apart. There, at one mean-value k-point, away from Γ, VASP relaxed 15 defect structures with PBEsol, and then, with r²SCAN, the best at each charge that the defect held. A relaxation stops, often at its first step in the second functional, once it is predicted to gain under 4 meV more in the first or 8 meV in the second, and that gain is counted. One that runs out of steps may have up to 50 meV left. The size correction (after Kumagai and Oba) uses a static permittivity of 14.4 to 16.1 by axis.", "F₂ and N₂ are taken as no richer than at 1000 K and 1 bar, and all else is at 0 K.", "Only the nearest neighbours are listed, so longer bonds may be left out.", "The remaining notes are on the crystal's structure and ground state.", "The gap in r²SCAN is typically 20 to 30% too narrow, by our tests."], "caution": "The crystal's structure or ground state is in some doubt; see the notes after the results.", "structure": {"origin_choice": 2, "cell": {"a": 3.777, "c": 6.822}, "sites": [["Y", "2c", 0.25, 0.25, 0.227], ["S", "2c", 0.25, 0.25, 0.6457], ["F", "2a", 0.75, 0.25, 0]], "relaxed_in": "r²SCAN", "starting_structure": "a calculated one from the Materials Project"}, "values": {"host_band_gap_eV": 2.28, "stable_charges": [2, 1, -1], "transition_levels": [{"charges": "+2/+1", "above_valence_band_eV": 0.74, "below_conduction_band_eV": 1.55}, {"charges": "+1/-1", "above_valence_band_eV": 0.89, "below_conduction_band_eV": 1.4}], "formation_energy_with_fermi_level_at_valence_band_top_eV": {"+2": 1.05, "+1": null, "-1": 3.56}, "formation_energy_with_fermi_level_in_mid_gap_eV": 2.42, "growth_for_these_energies": {"favours_the_defect": "most", "chemical_potentials_from_elements_at_0_K_eV": {"N": -1.03, "S": -2.1}, "in_equilibrium_with": ["N₂ gas at 1000 K and 1 bar", "solid YF₃ from the Materials Project", "solid Y₄N₂S₃ from the Materials Project"]}, "unpaired_electrons": {"+2": 1, "+1": null, "-1": 0}}, "ground_state": {"method": "r²SCAN", "program": "our DFT code", "energy_above_hull_meV_per_atom": 0, "magnetic_order": "none"}, "notes_on_the_results": {"notes": ["Aligned by the mean electrostatic potential, HSE06's valence-band top lies 0.38 eV below r²SCAN's, and its conduction-band bottom 0.12 eV above r²SCAN's, whose gap is 1.78 eV with the supercell's settings. Unless it is said below, a deep level stays put while those edges move, so its depth changes by that edge's shift.", "The formation energies and levels are from single points in our DFT code with r²SCAN, at the same k-point, on the structures that VASP relaxed: the perfect cell's and the defect's at charges of +3, +2, +1 and −1, and also as the trapped hole distorts it. The elements' energies are our DFT code's too, as the chemical potentials are. The structures, the spins, the orbitals that decide which states count and the relaxation that follows a capture are VASP's. So are r²SCAN's own gap and band edges above.", "The level (+1/−1) takes more than one electron at once (negative U), and there the charge 0 lies 0.24 eV higher with its hole self-trapped (and its self-interaction taken out).", "At a charge of −1, it has 5 Y at 2.16 to 2.75 Å, 4 F at 2.89 to 2.96 Å and 4 S at 3.42 to 3.53 Å, where S had 5 Y at 2.81 to 2.86 Å, 4 F at 3.07 Å and 4 S at 3.33 Å, and one Y atom has moved 0.9 Å towards the defect's site. At a charge of +1, it has 3 S at 1.77 to 3.36 Å, 3 Y at 2.32 to 2.69 Å and 2 F at 3.03 to 3.20 Å, where S had 5 Y at 2.81 to 2.86 Å, 4 F at 3.07 Å and 4 S at 3.33 Å (of which 2 Y are now 3.32 to 3.94 Å away, 1 S is now 3.81 Å away and 2 F are now 3.33 to 3.82 Å away), and lies 1.0 Å off the site. At a charge of +2, with one unpaired electron and 71% of the atoms' spin on one N, it has 3 S at 1.70 to 3.10 Å and 2 Y at 2.39 to 2.48 Å, where S had 5 Y at 2.81 to 2.86 Å, 4 F at 3.07 Å and 4 S at 3.33 Å (of which 3 Y are now 3.38 to 4.25 Å away, 1 S is now 3.86 Å away and 4 F are now 3.31 to 4.06 Å away), and lies 1.3 Å off the site.", "The following capture's numbers are only for information, and aren't settled, since one of its two states is never stable. At a charge of 0 the defect can capture an electron from the conduction-band bottom, which frees 1.64 eV. The atoms then move, by 2.4 amu^½ Å in mass-weighted distance, and give 0.69 eV to phonons, so the emission peaks at 0.95 eV. Of that relaxation, 0.28 eV is the correction for the cell's size, mostly for the ions' polarisation beyond it. The motion and its forces are only those within the cell. By the forces that set off that motion, the phonons' mean energy is 38 meV, and so the Huang–Rhys factor is 18. That makes the band 0.38 eV wide at half its height in the cold, and 0.48 eV at 300 K. The two states' parabolas cross 0.33 eV up, which is the classical barrier to capture without light. Any error in HSE06's gap passes into these energies. This capture is at the level (0/−1), 0.65 eV above the valence-band top and 1.64 eV below the conduction-band bottom. That isn't among the levels above, since the state at a charge of 0 misses being stable by 0.24 eV where it comes nearest. In that state the hole traps itself. 57% of its orbital is on one N, with 28% on one Y nearby. The N's 5 bonds to Y, of 2.16 to 2.75 Å, change by between −0.03 and +0.20 Å.", "With the Fermi level at the valence-band top, the formation energy is 2.92 eV at a charge of 0. By these runs that charge is never stable.", "With two or more holes, this defect may have a lower structure than the search found, since the atoms around it can then bond or move in more ways than were tried. So the values that this is likeliest to change aren't given, and the others are for the structures that were found.", "The remaining notes are on the crystal's structure and ground state.", "Only estimates put some other structures of this formula higher, so one may still be lower. They rest partly on a stored DFT result in our DFT code's r²SCAN, and partly on a structure that a learned potential relaxed, and DFT didn't."]}, "run_times": {"this_property": ["Our DFT code, r²SCAN single point, 7 runs: from 4 s (6 atoms, 100 k-points) to 50 s (48 atoms, 1 k-point, spin-polarised, charged cell) on 4 vCPUs, summing to 2.8 min.", "Our DFT code, HSE06 single point (6 atoms, 108 k-points): 10 s on 16 vCPUs (AMD EPYC).", "Our DFT code, r²SCAN single point with band energies, 2 runs (6 atoms, 216 k-points): 6 s (bands at 4 k-points) and 10 s (bands at 18 k-points) on 4 vCPUs.", "Our DFT code, r²SCAN DFPT Γ-point phonons, permittivity and Born charges with their ground state (6 atoms, 150 k-points, further k-points of its own for the field's response): 30 s on 4 vCPUs (AMD EPYC).", "pydefect, finite-size charge corrections, 26 runs: 2 to 3 s each on 4 vCPUs, summing to 64 s.", "Its runs, timed or not, include those on the perfect crystal, and any on an element, but not those behind its hull of competing phases."]}}